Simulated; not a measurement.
{"formula": "FeNi4", "space_group": "I4/m", "property": "Bader charges", "method": {"name": "r²SCAN, with Bader's analysis of the density", "program": "our DFT code", "known_error": "In our tests on over 100 crystals, our DFT code's and VASP's mean charges of an element differed by 0.01 e in the median, and by about 0.3 e at most, in perchlorates, where our DFT code's match a calculation with all the electrons."}, "notes": ["A Bader charge is not an oxidation state: in a salt it's usually smaller, and in an alloy it also counts how the atoms share the space.", "Our own script averages the atoms' charges, and gives any maximum of the density on a bond between two like atoms of a non-metal or metalloid to those atoms.", "Electrons between the atoms, as in an electride, count as an atom's unless the density has a maximum there.", "The remaining notes are on the crystal's structure and ground state.", "r²SCAN puts the magnetic metals Cr, Fe and Co too low in energy beside many of their compounds, so one that has been made can seem unstable, most of all where that element is among its competing phases.", "r²SCAN can give a metal moments that are too large, or that the real one lacks, and can choose the wrong order."], "structure": {"cell": {"a": 5.539, "c": 3.514}, "sites": [["Fe", "2a", 0, 0, 0], ["Ni", "8h", 0.1985, 0.3991, 0]], "relaxed_in": "r²SCAN", "starting_structure": "a calculated one from the Alexandria database"}, "values": {"mean_charges_e": {"Fe": 0.49, "Ni": -0.12}, "mean_basin_volumes_Å3": {"Fe": 10.1, "Ni": 10.9}}, "ground_state": {"method": "r²SCAN", "program": "our DFT code", "energy_above_hull_meV_per_atom": 44, "magnetic_order": "ferromagnetic"}, "run_times": {"this_property": ["Our DFT code, r²SCAN single point with Bader charges (5 atoms, 2,048 k-points, spin-polarised): 79 s on 4 vCPUs (AMD EPYC)."]}}